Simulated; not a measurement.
{"formula": "K3CdF7", "space_group": "Cm", "property": "relaxed structure and formation energy", "method": {"name": "r²SCAN", "program": "dft", "known_error": "On oxides and halides in our tests, it missed measured formation enthalpies by 0.07 eV per atom and volumes by 1% on average. Its competing phases and elements may have used any of our builds. Put on one zero, their energies agreed within 0.13 meV per atom in nine of ten, but about one magnetic run in fifty ended in another state."}, "notes": ["DFT took every step of the relaxation. No distortion of lower symmetry was looked for, except any that an order of spins or orbitals brings, so the crystal may be unstable against one.", "The hull is built from a list of measured and predicted phases of these elements, in the same method. Most of those were relaxed by a learned potential and then loosely by DFT, which in a few left the potential's cell as it was.", "A label such as K1 counts that element's sites, in the structure's order.", "The formation energy is relative to bcc K, hcp Cd and F₂ molecules.", "Our list of phases has no other structure of this formula, so none was compared.", "Where the moments lie on non-metals, the gap in r²SCAN can be far narrower than a hybrid functional's.", "r²SCAN can choose the wrong magnetic order, or give one to a crystal that really has none."], "caution": "Some of these results are doubtful; see the notes after them.", "values": {"formation_energy_eV_per_atom": -2.279, "energy_above_hull_meV_per_atom": 68, "cohesive_energy_eV_per_atom": 3.17, "band_gap_eV": 0.93, "gap_is_direct": false, "least_direct_gap_eV": 0.96, "density_g_per_cm3": 2.98, "volume_Å3_per_atom": 18.38, "magnetic_order": "antiferromagnetic", "kind_of_order_is_decided_in_this_method": true, "net_moment_μB_per_formula_unit": 0.0, "dimensions_of_bonding": 3, "is_polar": true, "nearest_neighbours_Å": {"F–F": 1.96, "Cd–F": 2.14, "K–F": 2.57}, "neighbours": {"K1 and K2": "7 F at 2.57 to 2.76 Å", "Cd": "7 F at 2.14 to 2.44 Å", "F1, F2 and F3": "1 Cd at 2.14 to 2.18 Å and 3 K at 2.57 to 2.72 Å", "F4 and F5": "1 F at 1.96 Å, 1 Cd at 2.43 to 2.44 Å and 3 K at 2.62 to 2.76 Å"}, "shortest_distances_of_other_pairs_Å": {"K–Cd": 3.79, "K–K": 3.82}, "lowest_mixture_of_other_formulas": [{"formula": "KF2", "space_group": "I4/mmm", "share_of_atoms": 0.545, "formation_energy_eV_per_atom": -2.048, "structure_is_from": "our own calculations"}, {"formula": "KCdF3", "space_group": "Pnma", "share_of_atoms": 0.455, "formation_energy_eV_per_atom": -2.707, "structure_is_from": "the Materials Project"}], "energy_above_that_mixture_meV_per_atom": 68}, "structure": {"cell": {"a": 8.762, "b": 9.276, "c": 6.479, "beta": 129.86}, "sites": [["K", "2a", 0, 0, 0], ["K", "4b", 0.0048, 0.2763, 0.5668], ["Cd", "2a", 0.577, 0, 0.1447], ["F", "2a", 0.3861, 0, 0.2434], ["F", "2a", 0.6564, 0, 0.8944], ["F", "2a", 0.8833, 0, 0.5209], ["F", "4b", 0.1096, 0.2464, 0.2581], ["F", "4b", 0.3938, 0.2133, 0.876]], "relaxed_in": "r²SCAN", "before_relaxation": {"source": "a calculated one from the Alexandria database", "space_group": "Cm", "cell": {"a": 9.17, "b": 9.203, "c": 6.616, "beta": 131.84}, "sites": [["K", "2a", 0, 0, 0], ["K", "4b", 0.0052, 0.2695, 0.5545], ["Cd", "2a", 0.5619, 0, 0.116], ["F", "2a", 0.3862, 0, 0.2264], ["F", "2a", 0.6731, 0, 0.9121], ["F", "2a", 0.8692, 0, 0.5079], ["F", "4b", 0.1148, 0.2473, 0.264], ["F", "4b", 0.379, 0.1975, 0.8275]]}}, "notes_on_the_results": {"notes": ["Started from a learned potential's guess instead, DFT relaxes the crystal into another form, which isn't clearly lower.", "In rougher runs, whose k-points may differ, another magnetic order lies only 2.3 meV per magnetic atom above the one that is given, and has a gap in r²SCAN that is about 0.3 eV narrower.", "The band gap is indirect, from a point near k = (0.38, 0.17, −0.15) to the zone-boundary point k = (0, 0, 0.5). The least direct gap lies at the zone-boundary point k = (0.5, 0.5, 0). Here k is in the reciprocal axes of the conventional cell."]}, "run_times": {"relaxation_and_ground_state": ["The learned potential PET-MAD, first guess at the structure, which DFT may not use (11 atoms): 13 s on 4 vCPUs (Intel Xeon).", "r²SCAN single point, 9 runs (11 atoms): from 17 s (60 k-points, light settings) to 36 s (4×4×4 k-mesh, light settings) on 4 vCPUs (Intel Xeon), summing to 4.0 min.", "r²SCAN single point, 18 runs (spin-polarised): from 6 s (22 atoms, 32 k-points, light settings) to 74 s (11 atoms, 6×6×6 k-mesh) on 16 vCPUs, summing to 7.1 min.", "r²SCAN relaxation, 4 runs (11 atoms, spin-polarised): from 12 s (105 k-points, 2 steps) to 84 s (192 k-points, 13 steps) on 16 vCPUs (Intel Xeon), summing to 2.2 min.", "r²SCAN single point, 8 runs (11 atoms, spin-polarised, light settings): from 29 s (4×4×4 k-mesh) to 2.6 min (60 k-points) on 4 vCPUs (Intel Xeon), summing to 8.2 min.", "r²SCAN single point, 12 runs (22 atoms, spin-polarised, light settings): from 11 s (32 k-points) to 37 s (30 k-points) on 16 vCPUs, summing to 4.5 min.", "r²SCAN single point with band energies, 2 runs (11 atoms, 192 k-points, spin-polarised): 34 s (bands at 51 k-points) and 1.8 min (bands at 324 k-points) on 16 vCPUs (Intel Xeon).", "Together these used 5.2 vCPU-hours."]}}